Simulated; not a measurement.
{"formula": "NaAuSiH6", "space_group": "P1", "property": "effective masses", "method": {"name": "r²SCAN+rVV10 without spin–orbit coupling or phonons, as the bare bands' conductivity masses, averaged over each edge's carriers at 300 K", "program": "The DFT code and BoltzTraP2 26.3.1", "known_error": "In our tests against HSE06 with spin–orbit coupling, r²SCAN's mean masses were 8% off for the electrons of 12 semiconductors and 13% off for the holes of nine, which were mostly too light."}, "notes": ["A carrier's mass is the harmonic mean over directions.", "The distance to the next band is the least at one k-point, among the states within 0.1 eV of the edge.", "Spin–orbit coupling on its heavy atoms can change the masses markedly.", "Coordinates of k are in the reciprocal axes of the conventional cell.", "The remaining notes are on the crystal's structure and ground state.", "The gap in r²SCAN+rVV10 is typically 20 to 30% too narrow, by our tests.", "With spin–orbit coupling a gap in r²SCAN+rVV10 is usually too narrow, so it needn't be nearer the real one than the gap without."], "values": {"electron_mass_mₑ": 0.54, "electron_masses_by_direction_mₑ": {"at 24° from [10−1]": 0.24, "at 4° from [1−11]": 1.3, "at 20° from the normal to the ac plane": 1.4}, "electron_mass_within_layers_mₑ": 0.5, "electron_density_of_states_mass_mₑ": 0.81, "effective_density_of_conduction_states_at_300_K_per_cm3": 1.8e+19, "conduction_bottom_at": "zone-boundary point k = (0.5, 0, 0)", "distance_to_the_next_conduction_band_eV": 0.67, "hole_mass_mₑ": 1.3, "hole_masses_by_direction_mₑ": {"at 5° from c": 0.51, "at 4° from a": 2.8, "at 3° from the normal to the ac plane": 24}, "hole_mass_within_layers_mₑ": 2.7, "hole_density_of_states_mass_mₑ": 3.2, "effective_density_of_valence_states_at_300_K_per_cm3": 1.4e+20, "valence_top_at": "zone-boundary point k = (0, 0.5, −0.5)", "distance_to_the_next_valence_band_eV": 0.55}, "structure": {"cell": {"a": 4.142, "b": 5.23, "c": 6.677, "alpha": 111.11, "beta": 91.66, "gamma": 107.17}, "sites": [["Na", "1a", 0, 0, 0], ["Au", "1a", 0.3219, 0.5315, 0.911], ["Si", "1a", 0.6426, 0.5913, 0.4423], ["H", "1a", 0.1861, 0.1871, 0.7565], ["H", "1a", 0.3303, 0.3308, 0.3591], ["H", "1a", 0.4622, 0.8811, 0.066], ["H", "1a", 0.544, 0.8567, 0.5211], ["H", "1a", 0.8547, 0.5889, 0.2655], ["H", "1a", 0.845, 0.5703, 0.621]], "relaxed_in": "r²SCAN+rVV10", "starting_structure": "a calculated one from the Alexandria database"}, "ground_state": {"method": "r²SCAN+rVV10", "program": "dft", "energy_above_hull_meV_per_atom": 72, "magnetic_order": "none"}, "run_times": {"this_property": ["r²SCAN+rVV10 single point with band energies, 5 runs (9 atoms, 72 k-points): from 7 s (bands at 267 k-points) to 10 s (bands at 284 k-points) on 16 vCPUs (Intel Xeon), summing to 40 s.", "BoltzTraP2, band interpolation and Boltzmann transport (9 atoms, 2 bands, 729 irreducible k-points): 14 s on 4 vCPUs (AMD EPYC).", "Together these used 12 vCPU-minutes."]}}